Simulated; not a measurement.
{"formula": "Nb5Sb4", "space_group": "I4/m", "property": "plasma frequency and Fermi velocity", "method": {"name": "r²SCAN", "program": "The DFT code and BoltzTraP2 26.3.1", "known_error": "In our tests on 28 metals, its plasma frequencies missed the measured ones by 13% in the median and were mostly too high, most of all in the magnets Fe and FeSn, at 1.7 and 2.6 times the measured."}, "notes": ["BoltzTraP2 interpolated the bands from 404 irreducible k-points. The sums over the Fermi surface are at 300 K, without spin–orbit coupling. The plasma frequency is Drude's, unscreened. All electrons are taken to have one mean free path λ, which isn't calculated. Correlations that make electrons heavier are left out."], "caution": "The crystal's structure or ground state is in some doubt; see the notes after the results.", "values": {"plasma_frequency_eV": 2.63, "rms_fermi_velocity_1e5_m_per_s": 3.41, "resistivity_times_mean_free_path_1e-16_ohm_m2": 26.2, "lowest_plasma_frequency_eV": 2.43, "highest_plasma_frequency_eV": 2.99, "resistivity_times_mean_free_path_along_best_axis_1e-16_ohm_m2": 19.8, "resistivity_times_mean_free_path_along_worst_axis_1e-16_ohm_m2": 31.2}, "structure": {"cell": {"a": 10.386, "c": 3.581}, "sites": [["Nb", "2a", 0, 0, 0], ["Nb", "8h", 0.3113, 0.3733, 0], ["Sb", "8h", 0.0543, 0.2913, 0]], "relaxed_in": "r²SCAN", "starting_structure": "a measured one from the Crystallography Open Database"}, "ground_state": {"method": "r²SCAN", "program": "dft", "energy_above_hull_meV_per_atom": 0, "magnetic_order": "none"}, "notes_on_the_results": {"notes": ["The plasma frequency is 2.43 eV in the ab plane and 2.99 along c, with a root mean square of 2.63.", "The resistivity times λ is 31.2 × 10⁻¹⁶ Ω m² in the ab plane and 19.8 along c, with a harmonic mean of 26.2.", "The remaining notes are on the crystal's structure and ground state.", "Learned potentials relaxed some other structures of this formula and put them higher, and DFT didn't calculate them, so one may still be lower."]}, "run_times": {"this_property": ["r²SCAN single point with band energies (9 atoms, 324 k-points, bands at 56 k-points): 23 s on 4 vCPUs (AMD EPYC).", "r²SCAN single point with band energies, 4 runs (9 atoms, 324 k-points): from 14 s (bands at 181 k-points) to 24 s (bands at 404 k-points) on 16 vCPUs, summing to 73 s.", "BoltzTraP2, band interpolation and Boltzmann transport, 3 runs (9 atoms, 5 bands): from 2 s (56 irreducible k-points) to 3 s (404 irreducible k-points) on 4 vCPUs (AMD EPYC), summing to 8 s.", "Together these used 22 vCPU-minutes."]}}